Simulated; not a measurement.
{"formula": "Sr2MgCrN4", "space_group": "Pmmn", "property": "Seebeck coefficient against doping and temperature", "of": {"carriers": "holes"}, "method": {"name": "Boltzmann equation at a constant relaxation time, on r²SCAN's bands with spin–orbit coupling", "program": "The DFT code and BoltzTraP2 26.3.1", "known_error": "In our only tests with gaps over 1 eV in r²SCAN, on three oxides and TiCoSb, whose gaps reach 2.2 eV, it fell short of all 14 measured coefficients, typically by a third."}, "notes": ["BoltzTraP2 interpolated the bands from 127 k-points that symmetry leaves distinct, and misses further points near the edges by about 1 meV.", "Each mass is that of one parabolic band with as many holes and the same conductivity or Seebeck coefficient. Those are of the holes alone, and count the undoped crystal's own among them.", "The values without an axis are for grains of all orientations side by side.", "While one sign of carrier conducts, the coefficient depends on how the relaxation time changes with energy, and not on its length. The second set of values has scattering in proportion to the density of states, which in doped crystals missed measurements by more, nearly always falling short, and sometimes had the wrong sign.", "Doping only moves the Fermi level in the static crystal's bands, which is crude at 10²¹ per cm³. Phonon drag and polarons are left out, and whether the crystal can be so doped or so heated isn't calculated.", "The remaining notes are on the crystal's structure and ground state.", "The gap in r²SCAN is typically 20 to 30% too narrow, by our tests."], "caution": "Some of these results are doubtful; see the notes after them.", "structure": {"origin_choice": 2, "cell": {"a": 5.724, "b": 6.939, "c": 6.045}, "sites": [["Sr", "4e", 0.25, 0.0023, 0.2391], ["Mg", "2a", 0.25, 0.25, 0.7896], ["Cr", "2b", 0.25, 0.75, 0.8058], ["N", "4e", 0.25, 0.5346, 0.6554], ["N", "4f", 0.5119, 0.25, 0.0185]], "relaxed_in": "r²SCAN", "starting_structure": "a calculated one from the Alexandria database"}, "values": {"net_doping_per_cm3": [1e+18, 1e+19, 1e+20, 1e+21], "seebeck_coefficient_microvolt_per_K": {"300 K": [608, 411, 229, 93], "600 K": [731, 533, 338, 166], "900 K": [643, 593, 398, 210]}, "seebeck_coefficient_with_scattering_by_density_of_states_microvolt_per_K": {"300 K": [515, 319, 143, 45], "600 K": [636, 439, 247, 93], "900 K": [426, 505, 313, 138]}, "seebeck_coefficient_by_axis_microvolt_per_K": {"a": {"300 K": [614, 419, 243, 120], "600 K": [766, 568, 374, 198], "900 K": [567, 626, 432, 241]}, "b": {"300 K": [608, 412, 228, 90], "600 K": [725, 527, 332, 159], "900 K": [643, 583, 388, 200]}, "c": {"300 K": [602, 406, 222, 76], "600 K": [712, 514, 319, 145], "900 K": [740, 574, 378, 193]}}, "conductivity_over_relaxation_time_1e18_per_ohm_m_s": {"300 K": [0.014, 0.14, 1.3, 12], "600 K": [0.012, 0.12, 1.2, 11], "900 K": [0.012, 0.1, 1.0, 9.6]}, "conductivity_over_relaxation_time_by_axis_1e18_per_ohm_m_s": {"a": {"300 K": [0.0078, 0.077, 0.74, 8.2], "600 K": [0.008, 0.08, 0.81, 8.5], "900 K": [0.01, 0.084, 0.83, 8.5]}, "b": {"300 K": [0.021, 0.21, 2.0, 17], "600 K": [0.018, 0.18, 1.7, 16], "900 K": [0.017, 0.15, 1.5, 14]}, "c": {"300 K": [0.012, 0.12, 1.2, 9.3], "600 K": [0.0095, 0.094, 0.92, 7.8], "900 K": [0.0081, 0.075, 0.74, 6.6]}}, "undoped_seebeck_coefficient_microvolt_per_K": {"600 K": -298, "900 K": -206}, "undoped_seebeck_coefficient_with_scattering_by_density_of_states_microvolt_per_K": {"600 K": -555, "900 K": -475}, "undoped_seebeck_coefficient_by_axis_microvolt_per_K": {"a": {"600 K": -670, "900 K": -420}, "b": {"600 K": -242, "900 K": -181}, "c": {"600 K": 580, "900 K": 464}}, "undoped_conductivity_over_relaxation_time_1e18_per_ohm_m_s": {"600 K": 7.8e-05, "900 K": 0.0068}, "undoped_conductivity_over_relaxation_time_by_axis_1e18_per_ohm_m_s": {"a": {"600 K": 9.2e-05, "900 K": 0.0085}, "b": {"600 K": 0.00011, "900 K": 0.0094}, "c": {"600 K": 3.2e-05, "900 K": 0.0024}}, "undoped_carriers_of_each_sign_per_cm3": {"600 K": 2500000000000000.0, "900 K": 2.3e+17}, "fermi_level_below_the_valence_band_top_eV": {"300 K": [-0.11, -0.05, 0.02, 0.13], "600 K": [-0.3, -0.18, -0.05, 0.1], "900 K": [-0.5, -0.33, -0.15, 0.05]}, "conductivity_mass_in_electron_masses": {"300 K": [2.1, 2.1, 2.2, 2.4], "600 K": [2.4, 2.4, 2.4, 2.7], "900 K": [2.8, 2.8, 2.8, 2.9]}, "seebeck_mass_in_electron_masses": {"300 K": [2.4, 2.4, 2.6, 3.3], "600 K": [3.1, 3.2, 3.2, 3.5], "900 K": [3.4, 3.4, 3.4, 3.5]}, "highest_power_factor_over_relaxation_time_1e10_W_per_m_K2_s": {"300 K": 10, "600 K": 29, "900 K": 42}, "doping_at_that_power_factor_per_cm3": {"300 K": 7e+20, "600 K": 1e+21, "900 K": 1e+21}, "seebeck_coefficient_at_that_power_factor_microvolt_per_K": {"300 K": 111, "600 K": 166, "900 K": 210}, "gap_of_these_bands_eV": 1.19}, "ground_state": {"method": "r²SCAN", "program": "dft", "energy_above_hull_meV_per_atom": 49, "magnetic_order": "none"}, "notes_on_the_results": {"notes": ["The undoped crystal's own electrons and holes change the coefficient by 10 μV/K or more up to 10¹⁸ per cm³ at 900 K, and the second set's often at heavier doping and lower temperature too. Those values hang on the gap, and on giving electrons and holes the same relaxation time. r²SCAN usually makes a gap too narrow. HSE06 gives these bands a gap of 1.97 eV.", "The bands have a gap of 1.19 eV, against a gap of 1.19 eV without spin–orbit coupling.", "Within 0.3 eV of their top, the valence bands have maxima at the zone-boundary point k = (0, 0, 0.5) (one valley), at Γ (one valley, 0.11 eV lower), at a point near k = (0, 0.1, 0.25) (2 valleys, 0.21 eV lower), at the zone-boundary point k = (0.5, 0, 0.5) (one valley, 0.22 eV lower) and further off at other points. Here k is in the reciprocal axes of the conventional cell. Valleys with a barrier of under 15 meV between them count as one.", "The undoped values hang on the gap, and the coefficient above all on the assumption that electrons and holes have the same relaxation time. At 600 K they hold only for a perfect crystal, since a real one's defects can outnumber so few carriers. At 600 K the coefficient can be tens of μV/K off, since the sums count no state over 18 kT from the Fermi level. At 300 K the gap is too wide for the sums to give them.", "The highest power factor is sought among the dopings of 10¹⁷ to 10²¹ per cm³ that give the coefficient the carriers' own sign, and leave the Fermi level within 0.5 eV of the gap. At 600 and 900 K it is still rising at one of those limits."]}, "run_times": {"this_property": ["r²SCAN+SOC single point with band energies, 3 runs (16 atoms, 36 k-points): from 10 s (bands at 9 k-points) to 34 s (bands at 107 k-points) on 16 vCPUs (Intel Xeon), summing to 72 s.", "BoltzTraP2, band interpolation and Boltzmann transport (16 atoms, 10 bands, 127 irreducible k-points): 3 s on 4 vCPUs (Intel Xeon).", "BoltzTraP2, band interpolation and search for valleys (16 atoms, 10 bands, 127 irreducible k-points): 2 s on 4 vCPUs (Intel Xeon).", "Together these used 20 vCPU-minutes."]}}